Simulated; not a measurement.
{"material": "amorphous Sc₀.₉La₀.₁O₁.₅ on GaN", "family": "amorphous insulators on GaN and silicon carbide", "design": {"channel": "GaN", "host": "Sc", "guest": "La", "share": 0.1, "nitrogen": 0}, "what": "one periodic stack of amorphous Sc₀.₉La₀.₁O₁.₅ and GaN(0001), with two interfaces", "formula": "Ga120La4Sc40H18N120O75", "method": "Quenched from the melt with the learned potential PET-MAD, and partly relaxed in r²SCAN with the channel's inner planes held. The barriers use this stack's line-up, HSE06 edges for the channel, and dielectric-dependent PBE0 edges for the vibrating glass. The channel is two mirrored halves, whose backs are capped with hydrogen and face each other across a gap.", "check_against_measurements": {"summary": "Barriers for holes were compared with 18 photoemission values from three groups, mostly of simple oxides on GaN. A change of insulator within one group's values was 0.63 eV off, against 1.03 eV for predicting no change, but among the metal oxides alone it was hardly better than predicting no change. Barriers for electrons failed the same check (1.6 eV off, no better than no change), and oxynitrides, the interface's own dipole and the other properties are unchecked.", "properties": {"barrier for holes": {"bar": "missed, with an error in a change of 0.63 eV, where 0.5 was allowed and predicting no change gives 1.03", "least_change_taken_as_resolved": "0.65 eV"}}, "failed": {"barrier for electrons": "an error in a change of 1.63 eV, against a bar of 0.50 and 1.60 for predicting no change"}}, "known_limit": "Against 12 measured cases on GaN and SiC, ten of this method's conduction edges were within about 0.8 eV, as often high as low. MgO's was about 3 eV too low, and that of an oxide of Al and Ti 1.5 eV too high. So a change in the barrier for electrons between insulators was no better than predicting none.", "caveats": ["By our own rule, a cell is partly crystallised if its cations' strongest Bragg peak is over half a perfect crystal's. Glassy ones have 0.15 to 0.4 of it, and some lie between.", "The hybrid's gaps of these glasses can miss those of real films by about 2 eV either way. Silica's is 9.9 eV against a measured 8.9 (Afanas'ev and Stesmans, 2000), and MgO's barriers on GaN are 2.3 eV for holes and 0.1 for electrons, against a measured 1.2 and 2.8 (Supardan and colleagues, 2019)."], "quench_ps": 13.8, "partly_crystallised": false, "strongest_bragg_peak_of_the_cations": 0.387, "barriers_ev": {"electrons": 1.303, "holes": 1.423}, "r2scan_gap_at_one_k_point_ev": 2.332, "largest_force_left_ev_angstrom": 0.049, "structure_from_learned_potential": {"lattice_angstrom": [[9.567, 5.524, 0.0], [-9.567, 5.524, 0.0], [0.0, 0.0, 47.094]], "sites_fractional": [["Ga", 0.0068, 0.5027, 0.5958], ["Ga", 0.1659, 0.8302, 0.5941], ["Ga", 0.0015, 0.9964, 0.5962], ["Ga", 0.1694, 0.3341, 0.5969], ["Ga", 0.3356, 0.6659, 0.5971], ["Ga", 0.3355, 0.1688, 0.5937], ["Ga", 0.5042, 0.5007, 0.5959], ["Ga", 0.6719, 0.8433, 0.5969], ["Ga", 0.5046, 0.0015, 0.5942], ["Ga", 0.6718, 0.3361, 0.5964], ["Ga", 0.8305, 0.6636, 0.5946], ["Ga", 0.8374, 0.1699, 0.5963], ["N", 0.1717, 0.6676, 0.5819], ["N", 0.3346, 0.9996, 0.582], ["N", 0.166, 0.1659, 0.5824], ["N", 0.336, 0.4988, 0.5827], ["N", 0.5011, 0.8329, 0.5824], ["N", 0.5049, 0.3351, 0.5819], ["N", 0.6665, 0.6717, 0.5827], ["N", 0.8391, 0.0044, 0.5825], ["N", 0.6708, 0.1693, 0.5821], ["N", 0.8386, 0.5012, 0.5818], ["N", 0.9992, 0.8305, 0.5816], ["N", 0.004, 0.3341, 0.5824], ["Ga", 0.1674, 0.6664, 0.5406], ["Ga", 0.3336, 0.9998, 0.5403], ["Ga", 0.1658, 0.1666, 0.5408], ["Ga", 0.3335, 0.4997, 0.5411], ["Ga", 0.4999, 0.8325, 0.5409], ["Ga", 0.5013, 0.3341, 0.5405], ["Ga", 0.6663, 0.6677, 0.541], ["Ga", 0.8339, 0.0005, 0.5409], ["Ga", 0.6679, 0.1677, 0.5407], ["Ga", 0.8343, 0.5, 0.5406], ["Ga", 0.9997, 0.8332, 0.5404], ["Ga", 0.0006, 0.3333, 0.541], ["N", 0.0, 0.5, 0.527], ["N", 0.1667, 0.8333, 0.527], ["N", 0.0, 0.0, 0.527], ["N", 0.1667, 0.3333, 0.527], ["N", 0.3333, 0.6667, 0.527], ["N", 0.3333, 0.1667, 0.527], ["N", 0.5, 0.5, 0.527], ["N", 0.6667, 0.8333, 0.527], ["N", 0.5, 0.0, 0.527], ["N", 0.6667, 0.3333, 0.527], ["N", 0.8333, 0.6667, 0.527], ["N", 0.8333, 0.1667, 0.527], ["Ga", 0.0, 0.5, 0.4855], ["Ga", 0.1667, 0.8333, 0.4855], ["Ga", 0.0, 0.0, 0.4855], ["Ga", 0.1667, 0.3333, 0.4855], ["Ga", 0.3333, 0.6667, 0.4855], ["Ga", 0.3333, 0.1667, 0.4855], ["Ga", 0.5, 0.5, 0.4855], ["Ga", 0.6667, 0.8333, 0.4855], ["Ga", 0.5, 0.0, 0.4855], ["Ga", 0.6667, 0.3333, 0.4855], ["Ga", 0.8333, 0.6667, 0.4855], ["Ga", 0.8333, 0.1667, 0.4855], ["N", 0.1667, 0.6667, 0.4719], ["N", 0.3333, 1.0, 0.4719], ["N", 0.1667, 0.1667, 0.4719], ["N", 0.3333, 0.5, 0.4719], ["N", 0.5, 0.8333, 0.4719], ["N", 0.5, 0.3333, 0.4719], ["N", 0.6667, 0.6667, 0.4719], ["N", 0.8333, 1.0, 0.4719], ["N", 0.6667, 0.1667, 0.4719], ["N", 0.8333, 0.5, 0.4719], ["N", 0.0, 0.8333, 0.4719], ["N", 1.0, 0.3333, 0.4719], ["Ga", 0.1667, 0.6667, 0.4303], ["Ga", 0.3333, 1.0, 0.4303], ["Ga", 0.1667, 0.1667, 0.4303], ["Ga", 0.3333, 0.5, 0.4303], ["Ga", 0.5, 0.8333, 0.4303], ["Ga", 0.5, 0.3333, 0.4303], ["Ga", 0.6667, 0.6667, 0.4303], ["Ga", 0.8333, 1.0, 0.4303], ["Ga", 0.6667, 0.1667, 0.4303], ["Ga", 0.8333, 0.5, 0.4303], ["Ga", 0.0, 0.8333, 0.4303], ["Ga", 1.0, 0.3333, 0.4303], ["N", 0.0, 0.5, 0.4167], ["N", 0.1667, 0.8333, 0.4167], ["N", 0.0, 0.0, 0.4167], ["N", 0.1667, 0.3333, 0.4167], ["N", 0.3333, 0.6667, 0.4167], ["N", 0.3333, 0.1667, 0.4167], ["N", 0.5, 0.5, 0.4167], ["N", 0.6667, 0.8333, 0.4167], ["N", 0.5, 0.0, 0.4167], ["N", 0.6667, 0.3333, 0.4167], ["N", 0.8333, 0.6667, 0.4167], ["N", 0.8333, 0.1667, 0.4167], ["Ga", 0.0, 0.5, 0.3752], ["Ga", 0.1667, 0.8333, 0.3752], ["Ga", 0.0, 0.0, 0.3752], ["Ga", 0.1667, 0.3333, 0.3752], ["Ga", 0.3333, 0.6667, 0.3752], ["Ga", 0.3333, 0.1667, 0.3752], ["Ga", 0.5, 0.5, 0.3752], ["Ga", 0.6667, 0.8333, 0.3752], ["Ga", 0.5, 0.0, 0.3752], ["Ga", 0.6667, 0.3333, 0.3752], ["Ga", 0.8333, 0.6667, 0.3752], ["Ga", 0.8333, 0.1667, 0.3752], ["N", 0.1667, 0.6667, 0.3616], ["N", 0.3333, 1.0, 0.3616], ["N", 0.1667, 0.1667, 0.3616], ["N", 0.3333, 0.5, 0.3616], ["N", 0.5, 0.8333, 0.3616], ["N", 0.5, 0.3333, 0.3616], ["N", 0.6667, 0.6667, 0.3616], ["N", 0.8333, 1.0, 0.3616], ["N", 0.6667, 0.1667, 0.3616], ["N", 0.8333, 0.5, 0.3616], ["N", 0.0, 0.8333, 0.3616], ["N", 1.0, 0.3333, 0.3616], ["H", 0.3333, 1.0, 0.3399], ["H", 0.1667, 0.1667, 0.3399], ["H", 0.3333, 0.5, 0.3399], ["H", 0.5, 0.8333, 0.3399], ["H", 0.6667, 0.6667, 0.3399], ["H", 0.6667, 0.1667, 0.3399], ["H", 0.8333, 0.5, 0.3399], ["H", 0.0, 0.8333, 0.3399], ["H", 1.0, 0.3333, 0.3399], ["Ga", 0.0022, 0.5034, 0.0011], ["Ga", 0.1643, 0.8359, 0.0002], ["Ga", 0.9988, 0.0032, 0.9992], ["Ga", 0.168, 0.3388, 0.9996], ["Ga", 0.3332, 0.6712, 0.9995], ["Ga", 0.3335, 0.1699, 0.9999], ["Ga", 0.4988, 0.504, 0.9993], ["Ga", 0.6665, 0.8375, 0.9983], ["Ga", 0.5015, 0.0037, 0.9997], ["Ga", 0.6652, 0.3351, 0.0007], ["Ga", 0.8327, 0.6732, 0.0008], ["Ga", 0.834, 0.1709, 0.999], ["N", 0.1665, 0.6709, 0.0139], ["N", 0.3337, 0.0033, 0.0135], ["N", 0.1661, 0.1697, 0.013], ["N", 0.3336, 0.5029, 0.0136], ["N", 0.5013, 0.8375, 0.0131], ["N", 0.4994, 0.3373, 0.0134], ["N", 0.6643, 0.6698, 0.0133], ["N", 0.8332, 0.0041, 0.013], ["N", 0.6685, 0.1703, 0.0136], ["N", 0.8328, 0.5041, 0.0134], ["N", 0.9989, 0.8382, 0.014], ["N", 0.0004, 0.3349, 0.0136], ["Ga", 0.1671, 0.6674, 0.0551], ["Ga", 0.3337, 0.0005, 0.0549], ["Ga", 0.1665, 0.1668, 0.0547], ["Ga", 0.3334, 0.5002, 0.0549], ["Ga", 0.5005, 0.8339, 0.0546], ["Ga", 0.4998, 0.3341, 0.0549], ["Ga", 0.666, 0.6672, 0.0548], ["Ga", 0.8332, 0.0005, 0.0545], ["Ga", 0.6671, 0.167, 0.055], ["Ga", 0.8334, 0.5007, 0.055], ["Ga", 1.0, 0.8342, 0.0552], ["Ga", 0.0001, 0.3329, 0.055], ["N", 0.0, 0.5, 0.0687], ["N", 0.1667, 0.8333, 0.0687], ["N", 0.0, 0.0, 0.0687], ["N", 0.1667, 0.3333, 0.0687], ["N", 0.3333, 0.6667, 0.0687], ["N", 0.3333, 0.1667, 0.0687], ["N", 0.5, 0.5, 0.0687], ["N", 0.6667, 0.8333, 0.0687], ["N", 0.5, 0.0, 0.0687], ["N", 0.6667, 0.3333, 0.0687], ["N", 0.8333, 0.6667, 0.0687], ["N", 0.8333, 0.1667, 0.0687], ["Ga", 0.0, 0.5, 0.1103], ["Ga", 0.1667, 0.8333, 0.1103], ["Ga", 0.0, 0.0, 0.1103], ["Ga", 0.1667, 0.3333, 0.1103], ["Ga", 0.3333, 0.6667, 0.1103], ["Ga", 0.3333, 0.1667, 0.1103], ["Ga", 0.5, 0.5, 0.1103], ["Ga", 0.6667, 0.8333, 0.1103], ["Ga", 0.5, 0.0, 0.1103], ["Ga", 0.6667, 0.3333, 0.1103], ["Ga", 0.8333, 0.6667, 0.1103], ["Ga", 0.8333, 0.1667, 0.1103], ["N", 0.1667, 0.6667, 0.1239], ["N", 0.3333, 1.0, 0.1239], ["N", 0.1667, 0.1667, 0.1239], ["N", 0.3333, 0.5, 0.1239], ["N", 0.5, 0.8333, 0.1239], ["N", 0.5, 0.3333, 0.1239], ["N", 0.6667, 0.6667, 0.1239], ["N", 0.8333, 1.0, 0.1239], ["N", 0.6667, 0.1667, 0.1239], ["N", 0.8333, 0.5, 0.1239], ["N", 0.0, 0.8333, 0.1239], ["N", 1.0, 0.3333, 0.1239], ["Ga", 0.1667, 0.6667, 0.1654], ["Ga", 0.3333, 1.0, 0.1654], ["Ga", 0.1667, 0.1667, 0.1654], ["Ga", 0.3333, 0.5, 0.1654], ["Ga", 0.5, 0.8333, 0.1654], ["Ga", 0.5, 0.3333, 0.1654], ["Ga", 0.6667, 0.6667, 0.1654], ["Ga", 0.8333, 1.0, 0.1654], ["Ga", 0.6667, 0.1667, 0.1654], ["Ga", 0.8333, 0.5, 0.1654], ["Ga", 0.0, 0.8333, 0.1654], ["Ga", 1.0, 0.3333, 0.1654], ["N", 0.0, 0.5, 0.179], ["N", 0.1667, 0.8333, 0.179], ["N", 0.0, 0.0, 0.179], ["N", 0.1667, 0.3333, 0.179], ["N", 0.3333, 0.6667, 0.179], ["N", 0.3333, 0.1667, 0.179], ["N", 0.5, 0.5, 0.179], ["N", 0.6667, 0.8333, 0.179], ["N", 0.5, 0.0, 0.179], ["N", 0.6667, 0.3333, 0.179], ["N", 0.8333, 0.6667, 0.179], ["N", 0.8333, 0.1667, 0.179], ["Ga", 0.0, 0.5, 0.2206], ["Ga", 0.1667, 0.8333, 0.2206], ["Ga", 0.0, 0.0, 0.2206], ["Ga", 0.1667, 0.3333, 0.2206], ["Ga", 0.3333, 0.6667, 0.2206], ["Ga", 0.3333, 0.1667, 0.2206], ["Ga", 0.5, 0.5, 0.2206], ["Ga", 0.6667, 0.8333, 0.2206], ["Ga", 0.5, 0.0, 0.2206], ["Ga", 0.6667, 0.3333, 0.2206], ["Ga", 0.8333, 0.6667, 0.2206], ["Ga", 0.8333, 0.1667, 0.2206], ["N", 0.1667, 0.6667, 0.2342], ["N", 0.3333, 1.0, 0.2342], ["N", 0.1667, 0.1667, 0.2342], ["N", 0.3333, 0.5, 0.2342], ["N", 0.5, 0.8333, 0.2342], ["N", 0.5, 0.3333, 0.2342], ["N", 0.6667, 0.6667, 0.2342], ["N", 0.8333, 1.0, 0.2342], ["N", 0.6667, 0.1667, 0.2342], ["N", 0.8333, 0.5, 0.2342], ["N", 0.0, 0.8333, 0.2342], ["N", 1.0, 0.3333, 0.2342], ["H", 0.3333, 1.0, 0.2558], ["H", 0.1667, 0.1667, 0.2558], ["H", 0.3333, 0.5, 0.2558], ["H", 0.5, 0.8333, 0.2558], ["H", 0.6667, 0.6667, 0.2558], ["H", 0.6667, 0.1667, 0.2558], ["H", 0.8333, 0.5, 0.2558], ["H", 0.0, 0.8333, 0.2558], ["H", 1.0, 0.3333, 0.2558], ["O", 0.3403, 0.4747, 0.684], ["Sc", 0.1077, 0.388, 0.7768], ["Sc", 0.1405, 0.6636, 0.8942], ["O", 0.9973, 0.9705, 0.6356], ["O", 0.5141, 0.3502, 0.687], ["O", 0.5478, 0.5256, 0.7416], ["O", 0.2918, 0.7764, 0.8513], ["O", 0.9931, 0.399, 0.745], ["O", 0.9777, 0.6629, 0.9132], ["O", 0.5061, 0.0141, 0.6338], ["O", 0.4305, 0.3526, 0.7966], ["Sc", 0.1311, 0.5818, 0.8307], ["O", 0.8346, 0.8447, 0.9145], ["Sc", 0.6246, 0.117, 0.7692], ["O", 0.7164, 0.2979, 0.7387], ["O", 0.831, 0.3602, 0.9136], ["O", 0.6799, 0.5069, 0.9155], ["O", 0.4627, 0.9431, 0.7911], ["O", 0.5004, 0.6693, 0.911], ["Sc", 0.3365, 0.5347, 0.9367], ["Sc", 0.1848, 0.5145, 0.6627], ["O", 0.0494, 0.8409, 0.6942], ["O", 0.1574, 0.8553, 0.9616], ["O", 0.0329, 0.4988, 0.6345], ["La", 0.3342, 0.1466, 0.8788], ["Sc", 0.3289, 0.9269, 0.8215], ["O", 0.1636, 0.8363, 0.634], ["Sc", 0.3286, 0.9849, 0.9395], ["O", 0.0172, 0.1967, 0.9125], ["Sc", 0.4308, 0.5106, 0.7751], ["O", 0.4982, 0.5076, 0.9589], ["O", 0.3138, 0.8459, 0.9085], ["O", 0.1754, 0.013, 0.915], ["Sc", 0.9154, 0.0004, 0.7645], ["O", 0.7014, 0.2151, 0.6841], ["O", 0.8177, 0.6592, 0.6338], ["Sc", 0.6908, 0.5004, 0.6622], ["Sc", 0.5053, 0.3475, 0.936], ["O", 0.8325, 0.1755, 0.9587], ["O", 0.7052, 0.6593, 0.6884], ["O", 0.2151, 0.1856, 0.6905], ["O", 0.0004, 0.5714, 0.862], ["O", 0.5408, 0.8783, 0.6873], ["O", 0.909, 0.6384, 0.7497], ["Sc", 0.9859, 0.8, 0.6532], ["O", 0.1681, 0.3451, 0.9596], ["O", 0.4442, 0.1153, 0.8399], ["O", 0.219, 0.0294, 0.8019], ["O", 0.2911, 0.5748, 0.787], ["Sc", 0.5481, 0.2025, 0.7103], ["O", 0.0, 0.013, 0.9591], ["La", 0.0042, 0.1397, 0.6665], ["O", 0.6619, 0.4108, 0.8537], ["Sc", 0.9991, 0.3497, 0.9354], ["Sc", 0.6683, 0.6836, 0.9334], ["O", 0.2097, 0.8181, 0.7408], ["O", 0.6783, 0.0256, 0.9108], ["O", 0.3384, 0.6476, 0.6358], ["Sc", 0.205, 0.0255, 0.713], ["O", 0.5339, 0.0301, 0.7322], ["O", 0.3297, 0.6624, 0.9616], ["Sc", 0.8606, 0.4395, 0.7687], ["Sc", 0.3665, 0.8429, 0.7097], ["Sc", 0.0741, 0.8353, 0.7739], ["O", 0.3203, 0.3238, 0.9085], ["Sc", 0.5628, 0.304, 0.821], ["O", 0.1515, 0.1643, 0.8567], ["O", 0.688, 0.8444, 0.9596], ["O", 0.9984, 0.4549, 0.7989], ["O", 0.7035, 0.3636, 0.6348], ["O", 0.8363, 0.6816, 0.961], ["O", 0.7659, 0.8363, 0.742], ["O", 0.6773, 0.8846, 0.6354], ["O", 0.6904, 0.2924, 0.7934], ["O", 0.8146, 0.0597, 0.6983], ["Sc", 0.0013, 0.8422, 0.934], ["O", 0.492, 0.1739, 0.915], ["Sc", 0.6639, 0.0372, 0.6595], ["Sc", 0.3517, 0.3276, 0.6562], ["O", 0.0723, 0.1847, 0.7894], ["Sc", 0.653, 0.9232, 0.726], ["Sc", 0.3265, 0.7625, 0.7704], ["O", 0.9864, 0.4868, 0.9624], ["Sc", 0.6611, 0.1698, 0.9343], ["O", 0.2035, 0.6695, 0.6911], ["La", 0.5368, 0.6906, 0.6632], ["Sc", 0.2711, 0.1919, 0.7716], ["Sc", 0.0745, 0.063, 0.8205], ["Sc", 0.8395, 0.5138, 0.9431], ["O", 0.8392, 0.1815, 0.6361], ["O", 0.1823, 0.3304, 0.6369], ["O", 0.5167, 0.4893, 0.6357], ["Sc", 0.8528, 0.2493, 0.7167], ["O", 0.3354, 0.1823, 0.9602], ["Sc", 0.742, 0.6571, 0.7287], ["O", 0.3625, 0.0164, 0.6906], ["O", 0.5049, 0.0272, 0.9609], ["O", 0.3361, 0.1665, 0.6332], ["Sc", 0.3829, 0.3749, 0.716], ["La", 0.4981, 0.8447, 0.8883], ["Sc", 0.166, 0.1762, 0.9375], ["O", 0.7828, 0.0851, 0.7563], ["O", 0.8761, 0.5357, 0.6832], ["Sc", 0.0366, 0.6604, 0.71], ["O", 0.1697, 0.7597, 0.7984], ["O", 0.2705, 0.3652, 0.753], ["Sc", 0.8093, 0.486, 0.8819], ["O", 0.4486, 0.7631, 0.7393], ["O", 0.0944, 0.0095, 0.749], ["O", 0.9377, 0.8949, 0.7963], ["O", 0.3761, 0.1926, 0.7364], ["O", 0.1784, 0.4511, 0.8489], ["Sc", 0.8272, 0.0053, 0.9335], ["Sc", 0.3362, 0.0018, 0.6487], ["Sc", 0.8637, 0.3673, 0.657], ["O", 0.6612, 0.3397, 0.9609], ["O", 0.0011, 0.3465, 0.6844], ["O", 0.1642, 0.4967, 0.9091], ["Sc", 0.1599, 0.3316, 0.88]]}, "structure_after_r2scan": {"lattice_angstrom": [[9.567, 5.524, 0.0], [-9.567, 5.524, 0.0], [0.0, 0.0, 47.094]], "sites_fractional": [["Ga", 0.0047, 0.4983, 0.5963], ["Ga", 0.1648, 0.8268, 0.5941], ["Ga", 0.0, 0.9928, 0.5962], ["Ga", 0.1676, 0.3297, 0.5972], ["Ga", 0.3336, 0.6613, 0.5974], ["Ga", 0.3344, 0.1647, 0.5938], ["Ga", 0.502, 0.4959, 0.5962], ["Ga", 0.6699, 0.8379, 0.5972], ["Ga", 0.5032, 0.9976, 0.5944], ["Ga", 0.6703, 0.3323, 0.5964], ["Ga", 0.8288, 0.6593, 0.595], ["Ga", 0.8355, 0.1655, 0.5965], ["N", 0.1699, 0.6635, 0.5822], ["N", 0.3336, 0.9961, 0.582], ["N", 0.1652, 0.1622, 0.5825], ["N", 0.3344, 0.4948, 0.5828], ["N", 0.4995, 0.8289, 0.5825], ["N", 0.5035, 0.3313, 0.582], ["N", 0.6649, 0.6671, 0.583], ["N", 0.8369, 0.0001, 0.5826], ["N", 0.6694, 0.1655, 0.5822], ["N", 0.8373, 0.4976, 0.582], ["N", 0.9977, 0.827, 0.5818], ["N", 0.0025, 0.3303, 0.5826], ["Ga", 0.1672, 0.6657, 0.5408], ["Ga", 0.3335, 0.9994, 0.5404], ["Ga", 0.1658, 0.1665, 0.5409], ["Ga", 0.3333, 0.4992, 0.5413], ["Ga", 0.4997, 0.832, 0.541], ["Ga", 0.5012, 0.3338, 0.5406], ["Ga", 0.6661, 0.6671, 0.5411], ["Ga", 0.8337, 0.0002, 0.5411], ["Ga", 0.6676, 0.1672, 0.5408], ["Ga", 0.8343, 0.4997, 0.5408], ["Ga", 0.9994, 0.8326, 0.5405], ["Ga", 0.0005, 0.3328, 0.5411], ["N", 0.0, 0.5, 0.527], ["N", 0.1667, 0.8333, 0.527], ["N", 0.0, 0.0, 0.527], ["N", 0.1667, 0.3333, 0.527], ["N", 0.3333, 0.6667, 0.527], ["N", 0.3333, 0.1667, 0.527], ["N", 0.5, 0.5, 0.527], ["N", 0.6667, 0.8333, 0.527], ["N", 0.5, 0.0, 0.527], ["N", 0.6667, 0.3333, 0.527], ["N", 0.8333, 0.6667, 0.527], ["N", 0.8333, 0.1667, 0.527], ["Ga", 0.0, 0.5, 0.4855], ["Ga", 0.1667, 0.8333, 0.4855], ["Ga", 0.0, 0.0, 0.4855], ["Ga", 0.1667, 0.3333, 0.4855], ["Ga", 0.3333, 0.6667, 0.4855], ["Ga", 0.3333, 0.1667, 0.4855], ["Ga", 0.5, 0.5, 0.4855], ["Ga", 0.6667, 0.8333, 0.4855], ["Ga", 0.5, 0.0, 0.4855], ["Ga", 0.6667, 0.3333, 0.4855], ["Ga", 0.8333, 0.6667, 0.4855], ["Ga", 0.8333, 0.1667, 0.4855], ["N", 0.1667, 0.6667, 0.4719], ["N", 0.3333, 1.0, 0.4719], ["N", 0.1667, 0.1667, 0.4719], ["N", 0.3333, 0.5, 0.4719], ["N", 0.5, 0.8333, 0.4719], ["N", 0.5, 0.3333, 0.4719], ["N", 0.6667, 0.6667, 0.4719], ["N", 0.8333, 1.0, 0.4719], ["N", 0.6667, 0.1667, 0.4719], ["N", 0.8333, 0.5, 0.4719], ["N", 0.0, 0.8333, 0.4719], ["N", 1.0, 0.3333, 0.4719], ["Ga", 0.1667, 0.6667, 0.4303], ["Ga", 0.3333, 1.0, 0.4303], ["Ga", 0.1667, 0.1667, 0.4303], ["Ga", 0.3333, 0.5, 0.4303], ["Ga", 0.5, 0.8333, 0.4303], ["Ga", 0.5, 0.3333, 0.4303], ["Ga", 0.6667, 0.6667, 0.4303], ["Ga", 0.8333, 1.0, 0.4303], ["Ga", 0.6667, 0.1667, 0.4303], ["Ga", 0.8333, 0.5, 0.4303], ["Ga", 0.0, 0.8333, 0.4303], ["Ga", 1.0, 0.3333, 0.4303], ["N", 0.0, 0.5, 0.4167], ["N", 0.1667, 0.8333, 0.4167], ["N", 0.0, 0.0, 0.4167], ["N", 0.1667, 0.3333, 0.4167], ["N", 0.3333, 0.6667, 0.4167], ["N", 0.3333, 0.1667, 0.4167], ["N", 0.5, 0.5, 0.4167], ["N", 0.6667, 0.8333, 0.4167], ["N", 0.5, 0.0, 0.4167], ["N", 0.6667, 0.3333, 0.4167], ["N", 0.8333, 0.6667, 0.4167], ["N", 0.8333, 0.1667, 0.4167], ["Ga", 0.0, 0.5, 0.3752], ["Ga", 0.1667, 0.8333, 0.3752], ["Ga", 0.0, 0.0, 0.3752], ["Ga", 0.1667, 0.3333, 0.3752], ["Ga", 0.3333, 0.6667, 0.3752], ["Ga", 0.3333, 0.1667, 0.3752], ["Ga", 0.5, 0.5, 0.3752], ["Ga", 0.6667, 0.8333, 0.3752], ["Ga", 0.5, 0.0, 0.3752], ["Ga", 0.6667, 0.3333, 0.3752], ["Ga", 0.8333, 0.6667, 0.3752], ["Ga", 0.8333, 0.1667, 0.3752], ["N", 0.1667, 0.6667, 0.3616], ["N", 0.3333, 1.0, 0.3616], ["N", 0.1667, 0.1667, 0.3616], ["N", 0.3333, 0.5, 0.3616], ["N", 0.5, 0.8333, 0.3616], ["N", 0.5, 0.3333, 0.3616], ["N", 0.6667, 0.6667, 0.3616], ["N", 0.8333, 1.0, 0.3616], ["N", 0.6667, 0.1667, 0.3616], ["N", 0.8333, 0.5, 0.3616], ["N", 0.0, 0.8333, 0.3616], ["N", 1.0, 0.3333, 0.3616], ["H", 0.3333, 1.0, 0.3399], ["H", 0.1667, 0.1667, 0.3399], ["H", 0.3333, 0.5, 0.3399], ["H", 0.5, 0.8333, 0.3399], ["H", 0.6667, 0.6667, 0.3399], ["H", 0.6667, 0.1667, 0.3399], ["H", 0.8333, 0.5, 0.3399], ["H", 0.0, 0.8333, 0.3399], ["H", 1.0, 0.3333, 0.3399], ["Ga", 0.0011, 0.5028, 0.0011], ["Ga", 0.1631, 0.8356, 0.0004], ["Ga", 0.9975, 0.0025, 0.9993], ["Ga", 0.1666, 0.3382, 0.9998], ["Ga", 0.3325, 0.6707, 0.9991], ["Ga", 0.3323, 0.1695, 0.0002], ["Ga", 0.4977, 0.5037, 0.9995], ["Ga", 0.6655, 0.8368, 0.9984], ["Ga", 0.4998, 0.0028, 0.9998], ["Ga", 0.6644, 0.3349, 0.001], ["Ga", 0.8319, 0.6727, 0.0008], ["Ga", 0.8327, 0.17, 0.9992], ["N", 0.166, 0.6705, 0.0137], ["N", 0.3325, 0.0028, 0.0135], ["N", 0.1648, 0.1694, 0.013], ["N", 0.3325, 0.5026, 0.0136], ["N", 0.5003, 0.8368, 0.0131], ["N", 0.4985, 0.3371, 0.0135], ["N", 0.6637, 0.6694, 0.0132], ["N", 0.8321, 0.0035, 0.013], ["N", 0.6673, 0.1698, 0.0135], ["N", 0.8321, 0.5039, 0.0135], ["N", 0.9977, 0.8377, 0.014], ["N", 0.9992, 0.3344, 0.0136], ["Ga", 0.1672, 0.6674, 0.055], ["Ga", 0.3335, 0.0004, 0.0549], ["Ga", 0.1662, 0.167, 0.0547], ["Ga", 0.3333, 0.5003, 0.0548], ["Ga", 0.5003, 0.8337, 0.0545], ["Ga", 0.4996, 0.3341, 0.055], ["Ga", 0.6659, 0.6671, 0.0548], ["Ga", 0.8331, 0.0003, 0.0545], ["Ga", 0.667, 0.1667, 0.055], ["Ga", 0.8333, 0.5007, 0.0551], ["Ga", 0.9999, 0.8342, 0.0552], ["Ga", 0.9999, 0.3329, 0.055], ["N", 0.0, 0.5, 0.0687], ["N", 0.1667, 0.8333, 0.0687], ["N", 0.0, 0.0, 0.0687], ["N", 0.1667, 0.3333, 0.0687], ["N", 0.3333, 0.6667, 0.0687], ["N", 0.3333, 0.1667, 0.0687], ["N", 0.5, 0.5, 0.0687], ["N", 0.6667, 0.8333, 0.0687], ["N", 0.5, 0.0, 0.0687], ["N", 0.6667, 0.3333, 0.0687], ["N", 0.8333, 0.6667, 0.0687], ["N", 0.8333, 0.1667, 0.0687], ["Ga", 0.0, 0.5, 0.1103], ["Ga", 0.1667, 0.8333, 0.1103], ["Ga", 0.0, 0.0, 0.1103], ["Ga", 0.1667, 0.3333, 0.1103], ["Ga", 0.3333, 0.6667, 0.1103], ["Ga", 0.3333, 0.1667, 0.1103], ["Ga", 0.5, 0.5, 0.1103], ["Ga", 0.6667, 0.8333, 0.1103], ["Ga", 0.5, 0.0, 0.1103], ["Ga", 0.6667, 0.3333, 0.1103], ["Ga", 0.8333, 0.6667, 0.1103], ["Ga", 0.8333, 0.1667, 0.1103], ["N", 0.1667, 0.6667, 0.1239], ["N", 0.3333, 1.0, 0.1239], ["N", 0.1667, 0.1667, 0.1239], ["N", 0.3333, 0.5, 0.1239], ["N", 0.5, 0.8333, 0.1239], ["N", 0.5, 0.3333, 0.1239], ["N", 0.6667, 0.6667, 0.1239], ["N", 0.8333, 1.0, 0.1239], ["N", 0.6667, 0.1667, 0.1239], ["N", 0.8333, 0.5, 0.1239], ["N", 0.0, 0.8333, 0.1239], ["N", 1.0, 0.3333, 0.1239], ["Ga", 0.1667, 0.6667, 0.1654], ["Ga", 0.3333, 1.0, 0.1654], ["Ga", 0.1667, 0.1667, 0.1654], ["Ga", 0.3333, 0.5, 0.1654], ["Ga", 0.5, 0.8333, 0.1654], ["Ga", 0.5, 0.3333, 0.1654], ["Ga", 0.6667, 0.6667, 0.1654], ["Ga", 0.8333, 1.0, 0.1654], ["Ga", 0.6667, 0.1667, 0.1654], ["Ga", 0.8333, 0.5, 0.1654], ["Ga", 0.0, 0.8333, 0.1654], ["Ga", 1.0, 0.3333, 0.1654], ["N", 0.0, 0.5, 0.179], ["N", 0.1667, 0.8333, 0.179], ["N", 0.0, 0.0, 0.179], ["N", 0.1667, 0.3333, 0.179], ["N", 0.3333, 0.6667, 0.179], ["N", 0.3333, 0.1667, 0.179], ["N", 0.5, 0.5, 0.179], ["N", 0.6667, 0.8333, 0.179], ["N", 0.5, 0.0, 0.179], ["N", 0.6667, 0.3333, 0.179], ["N", 0.8333, 0.6667, 0.179], ["N", 0.8333, 0.1667, 0.179], ["Ga", 0.0, 0.5, 0.2206], ["Ga", 0.1667, 0.8333, 0.2206], ["Ga", 0.0, 0.0, 0.2206], ["Ga", 0.1667, 0.3333, 0.2206], ["Ga", 0.3333, 0.6667, 0.2206], ["Ga", 0.3333, 0.1667, 0.2206], ["Ga", 0.5, 0.5, 0.2206], ["Ga", 0.6667, 0.8333, 0.2206], ["Ga", 0.5, 0.0, 0.2206], ["Ga", 0.6667, 0.3333, 0.2206], ["Ga", 0.8333, 0.6667, 0.2206], ["Ga", 0.8333, 0.1667, 0.2206], ["N", 0.1667, 0.6667, 0.2342], ["N", 0.3333, 1.0, 0.2342], ["N", 0.1667, 0.1667, 0.2342], ["N", 0.3333, 0.5, 0.2342], ["N", 0.5, 0.8333, 0.2342], ["N", 0.5, 0.3333, 0.2342], ["N", 0.6667, 0.6667, 0.2342], ["N", 0.8333, 1.0, 0.2342], ["N", 0.6667, 0.1667, 0.2342], ["N", 0.8333, 0.5, 0.2342], ["N", 0.0, 0.8333, 0.2342], ["N", 1.0, 0.3333, 0.2342], ["H", 0.3333, 1.0, 0.2558], ["H", 0.1667, 0.1667, 0.2558], ["H", 0.3333, 0.5, 0.2558], ["H", 0.5, 0.8333, 0.2558], ["H", 0.6667, 0.6667, 0.2558], ["H", 0.6667, 0.1667, 0.2558], ["H", 0.8333, 0.5, 0.2558], ["H", 0.0, 0.8333, 0.2558], ["H", 1.0, 0.3333, 0.2558], ["O", 0.3304, 0.4598, 0.6846], ["Sc", 0.0947, 0.3646, 0.778], ["Sc", 0.133, 0.6566, 0.893], ["O", 0.9926, 0.964, 0.6355], ["O", 0.5044, 0.335, 0.6875], ["O", 0.5351, 0.5052, 0.7427], ["O", 0.2678, 0.7546, 0.853], ["O", 0.9795, 0.3722, 0.746], ["O", 0.9734, 0.6597, 0.913], ["O", 0.501, 0.0035, 0.6339], ["O", 0.416, 0.3269, 0.7974], ["Sc", 0.1097, 0.5608, 0.8312], ["O", 0.8323, 0.8418, 0.9145], ["Sc", 0.6109, 0.0939, 0.7701], ["O", 0.7045, 0.2779, 0.7391], ["O", 0.8256, 0.3548, 0.9142], ["O", 0.6763, 0.5029, 0.9157], ["O", 0.4487, 0.9194, 0.792], ["O", 0.4972, 0.6615, 0.9109], ["Sc", 0.3317, 0.528, 0.9365], ["Sc", 0.1752, 0.5016, 0.6631], ["O", 0.0403, 0.8254, 0.6942], ["O", 0.1541, 0.854, 0.9619], ["O", 0.023, 0.4878, 0.635], ["La", 0.3391, 0.1512, 0.8791], ["Sc", 0.3127, 0.9046, 0.8222], ["O", 0.1602, 0.8308, 0.6339], ["Sc", 0.3245, 0.9823, 0.9396], ["O", 0.0106, 0.1904, 0.9131], ["Sc", 0.4168, 0.4855, 0.7762], ["O", 0.4957, 0.505, 0.9591], ["O", 0.3036, 0.8398, 0.909], ["O", 0.1747, 0.0129, 0.9153], ["Sc", 0.9023, 0.9777, 0.7656], ["O", 0.6906, 0.1978, 0.6842], ["O", 0.8156, 0.6493, 0.6341], ["Sc", 0.6834, 0.4887, 0.6627], ["Sc", 0.503, 0.3446, 0.937], ["O", 0.8294, 0.1726, 0.959], ["O", 0.6928, 0.6436, 0.6892], ["O", 0.2062, 0.1696, 0.6906], ["O", 0.9799, 0.5542, 0.862], ["O", 0.5318, 0.8636, 0.6879], ["O", 0.8987, 0.6194, 0.7501], ["Sc", 0.9821, 0.7938, 0.653], ["O", 0.1646, 0.3423, 0.9597], ["O", 0.4298, 0.0932, 0.8398], ["O", 0.2044, 0.0048, 0.8021], ["O", 0.2794, 0.5522, 0.7872], ["Sc", 0.5377, 0.1855, 0.7109], ["O", 0.9973, 0.01, 0.9593], ["La", 0.9964, 0.1291, 0.6669], ["O", 0.6323, 0.3794, 0.8563], ["Sc", 0.996, 0.3469, 0.9357], ["Sc", 0.6658, 0.6808, 0.9337], ["O", 0.1982, 0.7993, 0.7413], ["O", 0.6746, 0.0225, 0.911], ["O", 0.3294, 0.6364, 0.6361], ["Sc", 0.1947, 0.0091, 0.7134], ["O", 0.5236, 0.0124, 0.7326], ["O", 0.33, 0.6601, 0.9612], ["Sc", 0.848, 0.4171, 0.7688], ["Sc", 0.3564, 0.8262, 0.7105], ["Sc", 0.0613, 0.8138, 0.7744], ["O", 0.3146, 0.3221, 0.9091], ["Sc", 0.5498, 0.2809, 0.8215], ["O", 0.1451, 0.1514, 0.857], ["O", 0.6853, 0.8415, 0.9597], ["O", 0.9838, 0.433, 0.7991], ["O", 0.6957, 0.3526, 0.6349], ["O", 0.8345, 0.6795, 0.9611], ["O", 0.755, 0.8153, 0.7426], ["O", 0.67, 0.8695, 0.6359], ["O", 0.678, 0.2708, 0.7939], ["O", 0.8057, 0.0441, 0.6991], ["Sc", 0.9994, 0.8395, 0.9336], ["O", 0.489, 0.1704, 0.9158], ["Sc", 0.6559, 0.0213, 0.66], ["Sc", 0.3447, 0.3153, 0.6568], ["O", 0.06, 0.1609, 0.7903], ["Sc", 0.6424, 0.9036, 0.727], ["Sc", 0.3129, 0.7397, 0.7711], ["O", 0.9836, 0.4842, 0.9625], ["Sc", 0.6583, 0.1665, 0.9349], ["O", 0.1921, 0.6534, 0.6918], ["La", 0.5259, 0.6759, 0.6638], ["Sc", 0.2571, 0.1683, 0.7721], ["Sc", 0.0635, 0.0415, 0.8216], ["Sc", 0.8385, 0.5129, 0.9431], ["O", 0.8319, 0.1694, 0.6364], ["O", 0.1754, 0.3196, 0.6371], ["O", 0.5094, 0.4787, 0.636], ["Sc", 0.8412, 0.2316, 0.7167], ["O", 0.3327, 0.1808, 0.9606], ["Sc", 0.7293, 0.6358, 0.7294], ["O", 0.3534, 0.0003, 0.6912], ["O", 0.5009, 0.0231, 0.9611], ["O", 0.3328, 0.1572, 0.6332], ["Sc", 0.3715, 0.3579, 0.7167], ["La", 0.4888, 0.8385, 0.8904], ["Sc", 0.163, 0.1725, 0.938], ["O", 0.7667, 0.0589, 0.7581], ["O", 0.8617, 0.5159, 0.6846], ["Sc", 0.0256, 0.6462, 0.7104], ["O", 0.1563, 0.7363, 0.7987], ["O", 0.2571, 0.3411, 0.7539], ["Sc", 0.7924, 0.4698, 0.8826], ["O", 0.4378, 0.7466, 0.7398], ["O", 0.0821, 0.9884, 0.7494], ["O", 0.9244, 0.8718, 0.7973], ["O", 0.3649, 0.1733, 0.7367], ["O", 0.1577, 0.4298, 0.8484], ["Sc", 0.8252, 0.0027, 0.9335], ["Sc", 0.3329, 0.9934, 0.6493], ["Sc", 0.8533, 0.3529, 0.6574], ["O", 0.6593, 0.3386, 0.9612], ["O", 0.9912, 0.3325, 0.6846], ["O", 0.1593, 0.4906, 0.9088], ["Sc", 0.1494, 0.3188, 0.8803]]}, "definitions": "The barrier for holes is the channel's valence edge less the insulator's, and that for electrons is the insulator's conduction edge less the channel's. By our own rule, the glass's valence edge passes over one filled level for every 20 anions, which in oxides usually puts it 0.2 to 0.7 eV under the highest, and with nitrogen can put it further. Its conduction edge passes over up to as many empty levels that are spread over fewer than ten atoms.", "run_times": ["r²SCAN and HSE06 on the channel's crystal (4 atoms): 11 s on 16 vCPUs (Intel Xeon).", "melt, quench and vibrations of the glass with PET-MAD, 6 runs (105 atoms): 1,519 to 2,033 s each on 4 vCPUs (AMD EPYC).", "r²SCAN relaxation of the glass in the DFT code, 6 runs (105 atoms): 124 to 227 s each on 16 vCPUs (AMD EPYC).", "levels of the glass in the DFT code, once with HSE06 and twice with dielectric-dependent PBE0, 6 runs (105 atoms): 222 to 394 s each on 16 vCPUs (AMD EPYC).", "melt and quench of the insulator on the channel with PET-MAD, 10 runs (287 atoms): 1,074 to 1,671 s each on 16 vCPUs (AMD EPYC, Intel Xeon).", "r²SCAN relaxation of the stack in the DFT code, 10 runs (377 atoms): 368 to 923 s each on 16 vCPUs (Intel Xeon)."]}